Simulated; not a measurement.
{"formula": "La2YIn9", "space_group": "P4/mmm", "property": "optical response and colour of a metal", "method": {"name": "r²SCAN", "program": "dft", "known_error": "In our tests on 21 metals, its reflectance near 633 nm missed the measured one by 4 percentage points in the median, but by 19 to 28 in copper, TiN and AuAl₂, and in an earlier test by 38 in VN."}, "notes": ["The spectrum is that of independent particles, without local fields or spin–orbit coupling. The free electrons' damping isn't calculated, but taken as 0.1 eV. The transitions between bands are smeared by 0.1 eV, and their lifetimes, which would smooth peaks and dips, are left out.", "A reflectance is a flat surface's at normal incidence, and the colour is that of its mirror reflection in daylight. They and ε are means over polarisations. The film is free-standing and has that mean ε, and the sunlight is AM1.5G. The sphere is far smaller than the wavelength, and a value for a range is a mean over photon energy.", "r²SCAN misplaces the f levels of La, so the transitions from or to them are unreliable.", "The lowest plasmon is taken as the first energy at which ε₁ rises through zero with an ε₂ under 2, or under 5 if that zero is sharp. The strongest peak of energy loss can lie far higher. Over 8 eV ε₁ often grazes zero, so the plasmon can be many eV wide, and another zero could have counted. Its energy hasn't been tested against measurement."], "structure": {"cell": {"a": 4.721, "c": 14.135}, "sites": [["La", "2g", 0, 0, 0.3287], ["Y", "1a", 0, 0, 0], ["In", "1c", 0.5, 0.5, 0], ["In", "2e", 0, 0.5, 0.5], ["In", "2h", 0.5, 0.5, 0.3321], ["In", "4i", 0, 0.5, 0.1599]], "relaxed_in": "r²SCAN", "starting_structure": "a calculated one from the Alexandria database"}, "values": {"unscreened_plasma_energy_of_free_electrons_eV": 5.33, "polarisation_of_plasmon_and_onset": "none, as they are those of the mean ε", "lowest_plasmon_eV": 11.9, "interband_onset_eV": null, "reflectance_percent": {"450 nm": 69, "550 nm": 74, "633 nm": 73, "650 nm": 73}, "permittivity_at_633_nm": {"ε1": -19, "ε2": 25}, "interband_ε2": {"0.5 eV": 60, "0.75 eV": 26, "1 eV": 41, "1.25 eV": 43, "1.5 eV": 37, "2 eV": 23, "3 eV": 8.0, "5 eV": 7.9}, "plasmonic_quality_−ε1/ε2_at_633_nm": 0.76, "colour_CIELAB": {"L*": 89, "a*": -2, "b*": 4, "C*": 4}, "sunlight_absorbed_by_an_opaque_piece_percent": 28, "daylight_through_a_10_nm_film_percent": 19, "width_of_hyperbolic_range_eV": 0.0, "absorption_of_a_small_sphere_in_water_um2_per_um3": {"400 to 700 nm": 15, "700 to 1350 nm": 3.4}, "mean_interband_ε2_from_800_to_2500_nm": 39}, "ground_state": {"method": "r²SCAN", "program": "dft", "energy_above_hull_meV_per_atom": 5, "magnetic_order": "none"}, "notes_on_the_results": {"notes": ["With the transitions between bands, the lowest plasmon lies at 11.90 eV, where the mean ε₁ rises through zero and ε₂, with the free electrons' part, is 0.18.", "Up to 8 eV, the mean ε₂ of the transitions between bands has local peaks of 45 at 1.2 eV and 8.9 at 4.4 eV. It is already over 1 at 0.3 eV, the lowest energy that is looked at, so no onset is given. A clear window, in which it stays under 1 just above the plasmon, is looked for only where the plasmon lies under 5 eV.", "The absorption of a small sphere of it in water has no strong, clear peak between 0.5 and 5 eV, but rises to 68 μm² per μm³ by 5 eV. The sphere's plasmon needs ε₁ near −3.5 and a small ε₂."]}, "run_times": {"this_property": ["r²SCAN single point with independent-particle optics (12 atoms, 243 k-points, 193 bands, k·p interpolation between the k-points): 97 s on 4 vCPUs (AMD EPYC)."]}}